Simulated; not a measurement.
{"material": "amorphous Hf₀.₈Al₀.₂O₁.₉ on 4H-SiC", "family": "amorphous insulators on GaN and silicon carbide", "design": {"channel": "4H-SiC", "host": "Hf", "guest": "Al", "share": 0.2, "nitrogen": 0}, "what": "one periodic stack of amorphous Hf₀.₈Al₀.₂O₁.₉ and 4H-SiC(0001), with two interfaces", "formula": "Al6Hf24C120H24O69Si120", "method": "Quenched from the melt with the learned potential PET-MAD, and partly relaxed in r²SCAN with the channel's inner planes held. The barriers use this stack's line-up, HSE06 edges for the channel, and dielectric-dependent PBE0 edges for the vibrating glass. The channel is two mirrored halves, whose backs are capped with hydrogen and face each other across a gap.", "check_against_measurements": {"summary": "Barriers for holes were compared with 18 photoemission values from three groups, mostly of simple oxides on GaN. A change of insulator within one group's values was 0.63 eV off, against 1.03 eV for predicting no change, but among the metal oxides alone it was hardly better than predicting no change. Barriers for electrons failed the same check (1.6 eV off, no better than no change), and oxynitrides, the interface's own dipole and the other properties are unchecked.", "properties": {"barrier for holes": {"bar": "missed, with an error in a change of 0.63 eV, where 0.5 was allowed and predicting no change gives 1.03", "least_change_taken_as_resolved": "0.65 eV"}}, "failed": {"barrier for electrons": "an error in a change of 1.63 eV, against a bar of 0.50 and 1.60 for predicting no change"}}, "known_limit": "Against 12 measured cases on GaN and SiC, ten of this method's conduction edges were within about 0.8 eV, as often high as low. MgO's was about 3 eV too low, and that of an oxide of Al and Ti 1.5 eV too high. So a change in the barrier for electrons between insulators was no better than predicting none.", "caveats": ["By our own rule, a cell is partly crystallised if its cations' strongest Bragg peak is over half a perfect crystal's. Glassy ones have 0.15 to 0.4 of it, and some lie between.", "The hybrid's gaps of these glasses can miss those of real films by about 2 eV either way. Silica's is 9.9 eV against a measured 8.9 (Afanas'ev and Stesmans, 2000), and MgO's barriers on GaN are 2.3 eV for holes and 0.1 for electrons, against a measured 1.2 and 2.8 (Supardan and colleagues, 2019)."], "against_photoemission": "This very pair wasn't compared. In the check's HfO₂ on 4H-SiC, the insulator's conduction edge over the channel's valence edge is 0.23 eV above one group's measured value, and the barrier for holes is 0.57 eV above one group's measured value. This design may miss by another amount.", "quench_ps": 13.8, "partly_crystallised": false, "strongest_bragg_peak_of_the_cations": 0.202, "barriers_ev": {"electrons": 1.088, "holes": 2.165}, "r2scan_gap_at_one_k_point_ev": 3.089, "largest_force_left_ev_angstrom": 0.066, "structure_from_learned_potential": {"lattice_angstrom": [[9.228, 5.328, 0.0], [-9.228, 5.328, 0.0], [0.0, 0.0, 42.912]], "sites_fractional": [["Si", 0.999, 0.5003, 0.6391], ["Si", 0.1702, 0.8363, 0.6371], ["Si", 0.0013, 0.9973, 0.6395], ["Si", 0.1575, 0.3254, 0.6393], ["Si", 0.3312, 0.6693, 0.6383], ["Si", 0.3334, 0.1701, 0.6385], ["Si", 0.4957, 0.4998, 0.6406], ["Si", 0.6636, 0.8307, 0.6409], ["Si", 0.5002, 0.0007, 0.6372], ["Si", 0.664, 0.3357, 0.6364], ["Si", 0.8371, 0.6688, 0.6397], ["Si", 0.8264, 0.1686, 0.641], ["C", 0.1651, 0.667, 0.6238], ["C", 0.335, 0.0036, 0.6235], ["C", 0.1643, 0.1649, 0.6239], ["C", 0.3276, 0.4975, 0.6257], ["C", 0.5001, 0.8335, 0.6237], ["C", 0.4973, 0.3365, 0.6238], ["C", 0.6657, 0.6652, 0.6257], ["C", 0.8322, 0.0008, 0.6273], ["C", 0.6649, 0.1674, 0.6234], ["C", 0.8336, 0.5014, 0.6241], ["C", 0.0014, 0.8341, 0.6236], ["C", 0.9952, 0.3311, 0.6246], ["Si", 0.1663, 0.6664, 0.5798], ["Si", 0.3336, 0.0008, 0.5797], ["Si", 0.166, 0.1663, 0.58], ["Si", 0.3322, 0.4993, 0.5806], ["Si", 0.5003, 0.8333, 0.5799], ["Si", 0.4992, 0.3344, 0.5799], ["Si", 0.6663, 0.6662, 0.5809], ["Si", 0.833, 0.0003, 0.5813], ["Si", 0.6668, 0.1666, 0.5797], ["Si", 0.8337, 0.5007, 0.5801], ["Si", 0.0001, 0.8336, 0.5799], ["Si", 0.9989, 0.3325, 0.5804], ["C", 0.1667, 0.5, 0.5654], ["C", 0.3333, 0.8333, 0.5654], ["C", 0.1667, 1.0, 0.5654], ["C", 0.3333, 0.3333, 0.5654], ["C", 0.5, 0.6667, 0.5654], ["C", 0.5, 0.1667, 0.5654], ["C", 0.6667, 0.5, 0.5654], ["C", 0.8333, 0.8333, 0.5654], ["C", 0.6667, 1.0, 0.5654], ["C", 0.8333, 0.3333, 0.5654], ["C", 0.0, 0.6667, 0.5654], ["C", 0.0, 0.1667, 0.5654], ["Si", 0.1667, 0.5, 0.5213], ["Si", 0.3333, 0.8333, 0.5213], ["Si", 0.1667, 1.0, 0.5213], ["Si", 0.3333, 0.3333, 0.5213], ["Si", 0.5, 0.6667, 0.5213], ["Si", 0.5, 0.1667, 0.5213], ["Si", 0.6667, 0.5, 0.5213], ["Si", 0.8333, 0.8333, 0.5213], ["Si", 0.6667, 1.0, 0.5213], ["Si", 0.8333, 0.3333, 0.5213], ["Si", 0.0, 0.6667, 0.5213], ["Si", 0.0, 0.1667, 0.5213], ["C", 0.1667, 0.6667, 0.5066], ["C", 0.3333, 0.0, 0.5066], ["C", 0.1667, 0.1667, 0.5066], ["C", 0.3333, 0.5, 0.5066], ["C", 0.5, 0.8333, 0.5066], ["C", 0.5, 0.3333, 0.5066], ["C", 0.6667, 0.6667, 0.5066], ["C", 0.8333, 0.0, 0.5066], ["C", 0.6667, 0.1667, 0.5066], ["C", 0.8333, 0.5, 0.5066], ["C", 0.0, 0.8333, 0.5066], ["C", 0.0, 0.3333, 0.5066], ["Si", 0.1667, 0.6667, 0.4626], ["Si", 0.3333, 0.0, 0.4626], ["Si", 0.1667, 0.1667, 0.4626], ["Si", 0.3333, 0.5, 0.4626], ["Si", 0.5, 0.8333, 0.4626], ["Si", 0.5, 0.3333, 0.4626], ["Si", 0.6667, 0.6667, 0.4626], ["Si", 0.8333, 0.0, 0.4626], ["Si", 0.6667, 0.1667, 0.4626], ["Si", 0.8333, 0.5, 0.4626], ["Si", 0.0, 0.8333, 0.4626], ["Si", 0.0, 0.3333, 0.4626], ["C", 1.0, 0.5, 0.448], ["C", 0.1667, 0.8333, 0.448], ["C", 0.0, 0.0, 0.448], ["C", 0.1667, 0.3333, 0.448], ["C", 0.3333, 0.6667, 0.448], ["C", 0.3333, 0.1667, 0.448], ["C", 0.5, 0.5, 0.448], ["C", 0.6667, 0.8333, 0.448], ["C", 0.5, 1.0, 0.448], ["C", 0.6667, 0.3333, 0.448], ["C", 0.8333, 0.6667, 0.448], ["C", 0.8333, 0.1667, 0.448], ["Si", 1.0, 0.5, 0.4039], ["Si", 0.1667, 0.8333, 0.4039], ["Si", 0.0, 0.0, 0.4039], ["Si", 0.1667, 0.3333, 0.4039], ["Si", 0.3333, 0.6667, 0.4039], ["Si", 0.3333, 0.1667, 0.4039], ["Si", 0.5, 0.5, 0.4039], ["Si", 0.6667, 0.8333, 0.4039], ["Si", 0.5, 1.0, 0.4039], ["Si", 0.6667, 0.3333, 0.4039], ["Si", 0.8333, 0.6667, 0.4039], ["Si", 0.8333, 0.1667, 0.4039], ["C", 0.1667, 0.6667, 0.3892], ["C", 0.3333, 0.0, 0.3892], ["C", 0.1667, 0.1667, 0.3892], ["C", 0.3333, 0.5, 0.3892], ["C", 0.5, 0.8333, 0.3892], ["C", 0.5, 0.3333, 0.3892], ["C", 0.6667, 0.6667, 0.3892], ["C", 0.8333, 0.0, 0.3892], ["C", 0.6667, 0.1667, 0.3892], ["C", 0.8333, 0.5, 0.3892], ["C", 0.0, 0.8333, 0.3892], ["C", 0.0, 0.3333, 0.3892], ["H", 0.1667, 0.6667, 0.3643], ["H", 0.3333, 0.0, 0.3643], ["H", 0.1667, 0.1667, 0.3643], ["H", 0.3333, 0.5, 0.3643], ["H", 0.5, 0.8333, 0.3643], ["H", 0.5, 0.3333, 0.3643], ["H", 0.6667, 0.6667, 0.3643], ["H", 0.8333, 0.0, 0.3643], ["H", 0.6667, 0.1667, 0.3643], ["H", 0.8333, 0.5, 0.3643], ["H", 0.0, 0.8333, 0.3643], ["H", 0.0, 0.3333, 0.3643], ["Si", 0.0009, 0.5043, 0.0004], ["Si", 0.1695, 0.8414, 0.9991], ["Si", 0.0021, 0.0039, 0.9998], ["Si", 0.1664, 0.3386, 0.9998], ["Si", 0.3342, 0.6693, 0.9993], ["Si", 0.3396, 0.1715, 0.9999], ["Si", 0.4995, 0.5035, 0.0], ["Si", 0.6663, 0.8341, 0.0004], ["Si", 0.5042, 0.0079, 0.998], ["Si", 0.6699, 0.3405, 0.0006], ["Si", 0.8327, 0.6688, 0.0002], ["Si", 0.836, 0.1692, 0.0003], ["C", 0.1681, 0.672, 0.0138], ["C", 0.3367, 0.004, 0.0143], ["C", 0.1693, 0.1707, 0.0133], ["C", 0.3325, 0.5028, 0.0149], ["C", 0.5001, 0.8375, 0.0134], ["C", 0.502, 0.3378, 0.0148], ["C", 0.6662, 0.6683, 0.0149], ["C", 0.8356, 0.0028, 0.0146], ["C", 0.6704, 0.1714, 0.0141], ["C", 0.8358, 0.5043, 0.0152], ["C", 0.0014, 0.8377, 0.0139], ["C", 0.9999, 0.3362, 0.0146], ["Si", 0.1671, 0.6679, 0.0583], ["Si", 0.3341, 0.0004, 0.0584], ["Si", 0.1672, 0.1673, 0.0583], ["Si", 0.3331, 0.5005, 0.0587], ["Si", 0.4996, 0.8341, 0.058], ["Si", 0.5003, 0.3341, 0.0587], ["Si", 0.6664, 0.6667, 0.0587], ["Si", 0.8338, 0.0004, 0.0587], ["Si", 0.6672, 0.1672, 0.0584], ["Si", 0.8337, 0.5006, 0.0589], ["Si", 0.0003, 0.8342, 0.0584], ["Si", 0.9998, 0.3337, 0.0588], ["C", 0.1667, 0.5, 0.0732], ["C", 0.3333, 0.8333, 0.0732], ["C", 0.1667, 1.0, 0.0732], ["C", 0.3333, 0.3333, 0.0732], ["C", 0.5, 0.6667, 0.0732], ["C", 0.5, 0.1667, 0.0732], ["C", 0.6667, 0.5, 0.0732], ["C", 0.8333, 0.8333, 0.0732], ["C", 0.6667, 1.0, 0.0732], ["C", 0.8333, 0.3333, 0.0732], ["C", 0.0, 0.6667, 0.0732], ["C", 0.0, 0.1667, 0.0732], ["Si", 0.1667, 0.5, 0.1173], ["Si", 0.3333, 0.8333, 0.1173], ["Si", 0.1667, 1.0, 0.1173], ["Si", 0.3333, 0.3333, 0.1173], ["Si", 0.5, 0.6667, 0.1173], ["Si", 0.5, 0.1667, 0.1173], ["Si", 0.6667, 0.5, 0.1173], ["Si", 0.8333, 0.8333, 0.1173], ["Si", 0.6667, 1.0, 0.1173], ["Si", 0.8333, 0.3333, 0.1173], ["Si", 0.0, 0.6667, 0.1173], ["Si", 0.0, 0.1667, 0.1173], ["C", 0.1667, 0.6667, 0.132], ["C", 0.3333, 0.0, 0.132], ["C", 0.1667, 0.1667, 0.132], ["C", 0.3333, 0.5, 0.132], ["C", 0.5, 0.8333, 0.132], ["C", 0.5, 0.3333, 0.132], ["C", 0.6667, 0.6667, 0.132], ["C", 0.8333, 0.0, 0.132], ["C", 0.6667, 0.1667, 0.132], ["C", 0.8333, 0.5, 0.132], ["C", 0.0, 0.8333, 0.132], ["C", 0.0, 0.3333, 0.132], ["Si", 0.1667, 0.6667, 0.176], ["Si", 0.3333, 0.0, 0.176], ["Si", 0.1667, 0.1667, 0.176], ["Si", 0.3333, 0.5, 0.176], ["Si", 0.5, 0.8333, 0.176], ["Si", 0.5, 0.3333, 0.176], ["Si", 0.6667, 0.6667, 0.176], ["Si", 0.8333, 0.0, 0.176], ["Si", 0.6667, 0.1667, 0.176], ["Si", 0.8333, 0.5, 0.176], ["Si", 0.0, 0.8333, 0.176], ["Si", 0.0, 0.3333, 0.176], ["C", 1.0, 0.5, 0.1906], ["C", 0.1667, 0.8333, 0.1906], ["C", 0.0, 0.0, 0.1906], ["C", 0.1667, 0.3333, 0.1906], ["C", 0.3333, 0.6667, 0.1906], ["C", 0.3333, 0.1667, 0.1906], ["C", 0.5, 0.5, 0.1906], ["C", 0.6667, 0.8333, 0.1906], ["C", 0.5, 1.0, 0.1906], ["C", 0.6667, 0.3333, 0.1906], ["C", 0.8333, 0.6667, 0.1906], ["C", 0.8333, 0.1667, 0.1906], ["Si", 1.0, 0.5, 0.2347], ["Si", 0.1667, 0.8333, 0.2347], ["Si", 0.0, 0.0, 0.2347], ["Si", 0.1667, 0.3333, 0.2347], ["Si", 0.3333, 0.6667, 0.2347], ["Si", 0.3333, 0.1667, 0.2347], ["Si", 0.5, 0.5, 0.2347], ["Si", 0.6667, 0.8333, 0.2347], ["Si", 0.5, 1.0, 0.2347], ["Si", 0.6667, 0.3333, 0.2347], ["Si", 0.8333, 0.6667, 0.2347], ["Si", 0.8333, 0.1667, 0.2347], ["C", 0.1667, 0.6667, 0.2494], ["C", 0.3333, 0.0, 0.2494], ["C", 0.1667, 0.1667, 0.2494], ["C", 0.3333, 0.5, 0.2494], ["C", 0.5, 0.8333, 0.2494], ["C", 0.5, 0.3333, 0.2494], ["C", 0.6667, 0.6667, 0.2494], ["C", 0.8333, 0.0, 0.2494], ["C", 0.6667, 0.1667, 0.2494], ["C", 0.8333, 0.5, 0.2494], ["C", 0.0, 0.8333, 0.2494], ["C", 0.0, 0.3333, 0.2494], ["H", 0.1667, 0.6667, 0.2743], ["H", 0.3333, 0.0, 0.2743], ["H", 0.1667, 0.1667, 0.2743], ["H", 0.3333, 0.5, 0.2743], ["H", 0.5, 0.8333, 0.2743], ["H", 0.5, 0.3333, 0.2743], ["H", 0.6667, 0.6667, 0.2743], ["H", 0.8333, 0.0, 0.2743], ["H", 0.6667, 0.1667, 0.2743], ["H", 0.8333, 0.5, 0.2743], ["H", 0.0, 0.8333, 0.2743], ["H", 0.0, 0.3333, 0.2743], ["O", 0.1989, 0.7992, 0.731], ["Hf", 0.0027, 0.3494, 0.707], ["O", 0.4732, 0.0243, 0.7905], ["O", 0.4734, 0.8494, 0.8451], ["O", 0.2184, 0.8737, 0.8448], ["O", 0.9699, 0.2648, 0.8858], ["O", 0.7027, 0.3975, 0.8504], ["Hf", 0.1703, 0.696, 0.9312], ["O", 0.2612, 0.2835, 0.9143], ["Hf", 0.3229, 0.6427, 0.7556], ["O", 0.8093, 0.1859, 0.6796], ["O", 0.006, 0.4948, 0.6769], ["O", 0.4337, 0.0561, 0.7273], ["O", 0.8503, 0.1609, 0.9604], ["Al", 0.8222, 0.9867, 0.9449], ["Hf", 0.0737, 0.1199, 0.7647], ["O", 0.8664, 0.6848, 0.677], ["Hf", 0.7886, 0.5456, 0.9247], ["O", 0.6732, 0.5458, 0.789], ["O", 0.9572, 0.7042, 0.8118], ["Hf", 0.4054, 0.9644, 0.8715], ["O", 0.0751, 0.2586, 0.7981], ["O", 0.8271, 0.6612, 0.9628], ["Al", 0.3468, 0.8646, 0.7008], ["Hf", 0.5779, 0.3484, 0.8162], ["O", 0.4798, 0.5069, 0.6795], ["Hf", 0.5589, 0.1949, 0.9289], ["Hf", 0.9853, 0.342, 0.9297], ["O", 0.8041, 0.3478, 0.9147], ["O", 0.3299, 0.8223, 0.9036], ["O", 0.2639, 0.7658, 0.7884], ["Al", 0.4465, 0.8615, 0.8051], ["O", 0.1685, 0.5109, 0.9139], ["O", 0.9986, 0.0107, 0.9597], ["O", 0.3597, 0.0983, 0.9036], ["O", 0.1249, 0.0037, 0.7307], ["O", 0.692, 0.7576, 0.8399], ["Hf", 0.8512, 0.8617, 0.8773], ["O", 0.4734, 0.7137, 0.7943], ["O", 0.2556, 0.2707, 0.7302], ["O", 0.5195, 0.037, 0.9604], ["O", 0.1566, 0.3468, 0.9613], ["O", 0.4135, 0.1789, 0.8443], ["Hf", 0.0863, 0.3371, 0.8427], ["O", 0.3471, 0.1675, 0.9618], ["O", 0.3425, 0.6898, 0.6766], ["O", 0.5706, 0.3697, 0.7294], ["O", 0.5702, 0.3778, 0.9084], ["O", 0.6457, 0.8144, 0.6786], ["O", 0.9931, 0.4806, 0.8533], ["Hf", 0.6252, 0.1948, 0.7054], ["Hf", 0.4101, 0.3334, 0.8776], ["O", 0.444, 0.801, 0.7262], ["O", 0.1994, 0.2356, 0.8543], ["Al", 0.4906, 0.6882, 0.6986], ["O", 0.3301, 0.1824, 0.6766], ["O", 0.6494, 0.331, 0.674], ["Hf", 0.0228, 0.8054, 0.7083], ["O", 0.474, 0.4512, 0.8353], ["Hf", 0.7523, 0.4801, 0.7532], ["Hf", 0.4671, 0.6369, 0.8421], ["O", 0.9924, 0.6451, 0.9099], ["O", 0.6781, 0.8448, 0.9629], ["O", 0.1715, 0.8515, 0.9606], ["O", 0.5001, 0.0036, 0.6761], ["O", 0.4277, 0.5403, 0.8876], ["O", 0.9583, 0.9375, 0.8343], ["O", 0.9515, 0.1968, 0.7437], ["Hf", 0.2979, 0.9664, 0.7632], ["O", 0.247, 0.5428, 0.8346], ["O", 0.3254, 0.6578, 0.9608], ["O", 0.6706, 0.3506, 0.9627], ["O", 0.8928, 0.6801, 0.7418], ["O", 0.8953, 0.9352, 0.7738], ["O", 0.8097, 0.9772, 0.9054], ["Hf", 0.8201, 0.7694, 0.8024], ["O", 0.0724, 0.9717, 0.8898], ["O", 0.1288, 0.2901, 0.6781], ["O", 0.8546, 0.2233, 0.8274], ["Al", 0.175, 0.1458, 0.6981], ["O", 0.025, 0.9929, 0.6779], ["O", 0.7127, 0.3209, 0.7865], ["Hf", 0.8945, 0.2901, 0.7815], ["Hf", 0.0943, 0.6435, 0.8235], ["O", 0.7615, 0.677, 0.8975], ["O", 0.4513, 0.5722, 0.7331], ["Hf", 0.1866, 0.0782, 0.9283], ["O", 0.4851, 0.5051, 0.9622], ["O", 0.6072, 0.1221, 0.8868], ["O", 0.0189, 0.492, 0.7889], ["O", 0.2087, 0.0618, 0.7918], ["O", 0.153, 0.4925, 0.7343], ["O", 0.8135, 0.3325, 0.7321], ["Al", 0.4316, 0.4075, 0.7174], ["Hf", 0.171, 0.0378, 0.84], ["O", 0.1904, 0.8437, 0.6756], ["Hf", 0.3395, 0.496, 0.9319], ["Hf", 0.7991, 0.2919, 0.8671], ["O", 0.0033, 0.5035, 0.9619]]}, "structure_after_r2scan": {"lattice_angstrom": [[9.228, 5.328, 0.0], [-9.228, 5.328, 0.0], [0.0, 0.0, 42.912]], "sites_fractional": [["Si", 0.9986, 0.4975, 0.6391], ["Si", 0.167, 0.8316, 0.6365], ["Si", 0.0011, 0.9957, 0.6387], ["Si", 0.1574, 0.3235, 0.6389], ["Si", 0.3306, 0.6658, 0.6375], ["Si", 0.3324, 0.1677, 0.6384], ["Si", 0.496, 0.4977, 0.6397], ["Si", 0.6631, 0.8286, 0.6406], ["Si", 0.4968, 0.9976, 0.6384], ["Si", 0.6632, 0.333, 0.6368], ["Si", 0.8362, 0.667, 0.6396], ["Si", 0.8262, 0.1658, 0.6409], ["C", 0.1644, 0.6637, 0.6234], ["C", 0.333, 0.0006, 0.6238], ["C", 0.1645, 0.1639, 0.6234], ["C", 0.3276, 0.4954, 0.6254], ["C", 0.4991, 0.8322, 0.6239], ["C", 0.4971, 0.3341, 0.6237], ["C", 0.6655, 0.6637, 0.6253], ["C", 0.8314, 0.9985, 0.6269], ["C", 0.6628, 0.164, 0.624], ["C", 0.8329, 0.4991, 0.6244], ["C", 1.0, 0.8315, 0.6231], ["C", 0.995, 0.329, 0.6246], ["Si", 0.166, 0.6657, 0.5797], ["Si", 0.3335, 0.0005, 0.5798], ["Si", 0.1662, 0.1662, 0.5798], ["Si", 0.332, 0.4988, 0.5804], ["Si", 0.5002, 0.8335, 0.5801], ["Si", 0.4993, 0.3339, 0.5799], ["Si", 0.6665, 0.6659, 0.5808], ["Si", 0.8328, 0.9999, 0.5812], ["Si", 0.6661, 0.1657, 0.58], ["Si", 0.8336, 0.5002, 0.5802], ["Si", 0.9999, 0.833, 0.5797], ["Si", 0.9987, 0.3321, 0.5804], ["C", 0.1667, 0.5, 0.5654], ["C", 0.3333, 0.8333, 0.5654], ["C", 0.1667, 1.0, 0.5654], ["C", 0.3333, 0.3333, 0.5654], ["C", 0.5, 0.6667, 0.5654], ["C", 0.5, 0.1667, 0.5654], ["C", 0.6667, 0.5, 0.5654], ["C", 0.8333, 0.8333, 0.5654], ["C", 0.6667, 1.0, 0.5654], ["C", 0.8333, 0.3333, 0.5654], ["C", 0.0, 0.6667, 0.5654], ["C", 0.0, 0.1667, 0.5654], ["Si", 0.1667, 0.5, 0.5213], ["Si", 0.3333, 0.8333, 0.5213], ["Si", 0.1667, 1.0, 0.5213], ["Si", 0.3333, 0.3333, 0.5213], ["Si", 0.5, 0.6667, 0.5213], ["Si", 0.5, 0.1667, 0.5213], ["Si", 0.6667, 0.5, 0.5213], ["Si", 0.8333, 0.8333, 0.5213], ["Si", 0.6667, 1.0, 0.5213], ["Si", 0.8333, 0.3333, 0.5213], ["Si", 0.0, 0.6667, 0.5213], ["Si", 0.0, 0.1667, 0.5213], ["C", 0.1667, 0.6667, 0.5066], ["C", 0.3333, 0.0, 0.5066], ["C", 0.1667, 0.1667, 0.5066], ["C", 0.3333, 0.5, 0.5066], ["C", 0.5, 0.8333, 0.5066], ["C", 0.5, 0.3333, 0.5066], ["C", 0.6667, 0.6667, 0.5066], ["C", 0.8333, 0.0, 0.5066], ["C", 0.6667, 0.1667, 0.5066], ["C", 0.8333, 0.5, 0.5066], ["C", 0.0, 0.8333, 0.5066], ["C", 0.0, 0.3333, 0.5066], ["Si", 0.1667, 0.6667, 0.4626], ["Si", 0.3333, 0.0, 0.4626], ["Si", 0.1667, 0.1667, 0.4626], ["Si", 0.3333, 0.5, 0.4626], ["Si", 0.5, 0.8333, 0.4626], ["Si", 0.5, 0.3333, 0.4626], ["Si", 0.6667, 0.6667, 0.4626], ["Si", 0.8333, 0.0, 0.4626], ["Si", 0.6667, 0.1667, 0.4626], ["Si", 0.8333, 0.5, 0.4626], ["Si", 0.0, 0.8333, 0.4626], ["Si", 0.0, 0.3333, 0.4626], ["C", 1.0, 0.5, 0.448], ["C", 0.1667, 0.8333, 0.448], ["C", 0.0, 0.0, 0.448], ["C", 0.1667, 0.3333, 0.448], ["C", 0.3333, 0.6667, 0.448], ["C", 0.3333, 0.1667, 0.448], ["C", 0.5, 0.5, 0.448], ["C", 0.6667, 0.8333, 0.448], ["C", 0.5, 1.0, 0.448], ["C", 0.6667, 0.3333, 0.448], ["C", 0.8333, 0.6667, 0.448], ["C", 0.8333, 0.1667, 0.448], ["Si", 1.0, 0.5, 0.4039], ["Si", 0.1667, 0.8333, 0.4039], ["Si", 0.0, 0.0, 0.4039], ["Si", 0.1667, 0.3333, 0.4039], ["Si", 0.3333, 0.6667, 0.4039], ["Si", 0.3333, 0.1667, 0.4039], ["Si", 0.5, 0.5, 0.4039], ["Si", 0.6667, 0.8333, 0.4039], ["Si", 0.5, 1.0, 0.4039], ["Si", 0.6667, 0.3333, 0.4039], ["Si", 0.8333, 0.6667, 0.4039], ["Si", 0.8333, 0.1667, 0.4039], ["C", 0.1667, 0.6667, 0.3892], ["C", 0.3333, 0.0, 0.3892], ["C", 0.1667, 0.1667, 0.3892], ["C", 0.3333, 0.5, 0.3892], ["C", 0.5, 0.8333, 0.3892], ["C", 0.5, 0.3333, 0.3892], ["C", 0.6667, 0.6667, 0.3892], ["C", 0.8333, 0.0, 0.3892], ["C", 0.6667, 0.1667, 0.3892], ["C", 0.8333, 0.5, 0.3892], ["C", 0.0, 0.8333, 0.3892], ["C", 0.0, 0.3333, 0.3892], ["H", 0.1667, 0.6667, 0.3643], ["H", 0.3333, 0.0, 0.3643], ["H", 0.1667, 0.1667, 0.3643], ["H", 0.3333, 0.5, 0.3643], ["H", 0.5, 0.8333, 0.3643], ["H", 0.5, 0.3333, 0.3643], ["H", 0.6667, 0.6667, 0.3643], ["H", 0.8333, 0.0, 0.3643], ["H", 0.6667, 0.1667, 0.3643], ["H", 0.8333, 0.5, 0.3643], ["H", 0.0, 0.8333, 0.3643], ["H", 0.0, 0.3333, 0.3643], ["Si", 0.0007, 0.5014, 0.0004], ["Si", 0.1698, 0.8393, 0.999], ["Si", 0.0026, 0.0015, 0.9999], ["Si", 0.1668, 0.3356, 0.0002], ["Si", 0.3349, 0.6666, 0.9993], ["Si", 0.3397, 0.1689, 0.0002], ["Si", 0.5004, 0.5011, 0.0002], ["Si", 0.6668, 0.8321, 0.0003], ["Si", 0.5044, 0.0051, 0.9983], ["Si", 0.6703, 0.3377, 0.0005], ["Si", 0.8333, 0.6665, 0.0002], ["Si", 0.836, 0.1661, 0.0003], ["C", 0.1685, 0.6701, 0.0135], ["C", 0.3367, 0.0015, 0.0145], ["C", 0.1696, 0.1685, 0.0136], ["C", 0.3333, 0.5006, 0.0149], ["C", 0.5006, 0.8353, 0.0134], ["C", 0.5027, 0.3356, 0.0148], ["C", 0.667, 0.6667, 0.0149], ["C", 0.8359, 0.0006, 0.0147], ["C", 0.6708, 0.1692, 0.0141], ["C", 0.836, 0.5021, 0.0152], ["C", 0.0017, 0.8355, 0.0139], ["C", 0.0002, 0.3338, 0.0146], ["Si", 0.1671, 0.6677, 0.0581], ["Si", 0.334, 0.9998, 0.0584], ["Si", 0.1672, 0.1669, 0.0583], ["Si", 0.3332, 0.5001, 0.0587], ["Si", 0.4996, 0.8336, 0.058], ["Si", 0.5004, 0.3337, 0.0587], ["Si", 0.6664, 0.6663, 0.0586], ["Si", 0.8339, 0.0, 0.0587], ["Si", 0.6674, 0.1669, 0.0584], ["Si", 0.8336, 0.5002, 0.0588], ["Si", 0.0003, 0.8338, 0.0583], ["Si", 0.9996, 0.3332, 0.0587], ["C", 0.1667, 0.5, 0.0732], ["C", 0.3333, 0.8333, 0.0732], ["C", 0.1667, 1.0, 0.0732], ["C", 0.3333, 0.3333, 0.0732], ["C", 0.5, 0.6667, 0.0732], ["C", 0.5, 0.1667, 0.0732], ["C", 0.6667, 0.5, 0.0732], ["C", 0.8333, 0.8333, 0.0732], ["C", 0.6667, 1.0, 0.0732], ["C", 0.8333, 0.3333, 0.0732], ["C", 0.0, 0.6667, 0.0732], ["C", 0.0, 0.1667, 0.0732], ["Si", 0.1667, 0.5, 0.1173], ["Si", 0.3333, 0.8333, 0.1173], ["Si", 0.1667, 1.0, 0.1173], ["Si", 0.3333, 0.3333, 0.1173], ["Si", 0.5, 0.6667, 0.1173], ["Si", 0.5, 0.1667, 0.1173], ["Si", 0.6667, 0.5, 0.1173], ["Si", 0.8333, 0.8333, 0.1173], ["Si", 0.6667, 1.0, 0.1173], ["Si", 0.8333, 0.3333, 0.1173], ["Si", 0.0, 0.6667, 0.1173], ["Si", 0.0, 0.1667, 0.1173], ["C", 0.1667, 0.6667, 0.132], ["C", 0.3333, 0.0, 0.132], ["C", 0.1667, 0.1667, 0.132], ["C", 0.3333, 0.5, 0.132], ["C", 0.5, 0.8333, 0.132], ["C", 0.5, 0.3333, 0.132], ["C", 0.6667, 0.6667, 0.132], ["C", 0.8333, 0.0, 0.132], ["C", 0.6667, 0.1667, 0.132], ["C", 0.8333, 0.5, 0.132], ["C", 0.0, 0.8333, 0.132], ["C", 0.0, 0.3333, 0.132], ["Si", 0.1667, 0.6667, 0.176], ["Si", 0.3333, 0.0, 0.176], ["Si", 0.1667, 0.1667, 0.176], ["Si", 0.3333, 0.5, 0.176], ["Si", 0.5, 0.8333, 0.176], ["Si", 0.5, 0.3333, 0.176], ["Si", 0.6667, 0.6667, 0.176], ["Si", 0.8333, 0.0, 0.176], ["Si", 0.6667, 0.1667, 0.176], ["Si", 0.8333, 0.5, 0.176], ["Si", 0.0, 0.8333, 0.176], ["Si", 0.0, 0.3333, 0.176], ["C", 1.0, 0.5, 0.1906], ["C", 0.1667, 0.8333, 0.1906], ["C", 0.0, 0.0, 0.1906], ["C", 0.1667, 0.3333, 0.1906], ["C", 0.3333, 0.6667, 0.1906], ["C", 0.3333, 0.1667, 0.1906], ["C", 0.5, 0.5, 0.1906], ["C", 0.6667, 0.8333, 0.1906], ["C", 0.5, 1.0, 0.1906], ["C", 0.6667, 0.3333, 0.1906], ["C", 0.8333, 0.6667, 0.1906], ["C", 0.8333, 0.1667, 0.1906], ["Si", 1.0, 0.5, 0.2347], ["Si", 0.1667, 0.8333, 0.2347], ["Si", 0.0, 0.0, 0.2347], ["Si", 0.1667, 0.3333, 0.2347], ["Si", 0.3333, 0.6667, 0.2347], ["Si", 0.3333, 0.1667, 0.2347], ["Si", 0.5, 0.5, 0.2347], ["Si", 0.6667, 0.8333, 0.2347], ["Si", 0.5, 1.0, 0.2347], ["Si", 0.6667, 0.3333, 0.2347], ["Si", 0.8333, 0.6667, 0.2347], ["Si", 0.8333, 0.1667, 0.2347], ["C", 0.1667, 0.6667, 0.2494], ["C", 0.3333, 0.0, 0.2494], ["C", 0.1667, 0.1667, 0.2494], ["C", 0.3333, 0.5, 0.2494], ["C", 0.5, 0.8333, 0.2494], ["C", 0.5, 0.3333, 0.2494], ["C", 0.6667, 0.6667, 0.2494], ["C", 0.8333, 0.0, 0.2494], ["C", 0.6667, 0.1667, 0.2494], ["C", 0.8333, 0.5, 0.2494], ["C", 0.0, 0.8333, 0.2494], ["C", 0.0, 0.3333, 0.2494], ["H", 0.1667, 0.6667, 0.2743], ["H", 0.3333, 0.0, 0.2743], ["H", 0.1667, 0.1667, 0.2743], ["H", 0.3333, 0.5, 0.2743], ["H", 0.5, 0.8333, 0.2743], ["H", 0.5, 0.3333, 0.2743], ["H", 0.6667, 0.6667, 0.2743], ["H", 0.8333, 0.0, 0.2743], ["H", 0.6667, 0.1667, 0.2743], ["H", 0.8333, 0.5, 0.2743], ["H", 0.0, 0.8333, 0.2743], ["H", 0.0, 0.3333, 0.2743], ["O", 0.2109, 0.8176, 0.7301], ["Hf", 0.0065, 0.3481, 0.7072], ["O", 0.4849, 0.008, 0.7949], ["O", 0.4736, 0.8276, 0.847], ["O", 0.2241, 0.8616, 0.8437], ["O", 0.9773, 0.2578, 0.8867], ["O", 0.7087, 0.3839, 0.8503], ["Hf", 0.175, 0.6916, 0.9315], ["O", 0.2614, 0.2706, 0.9151], ["Hf", 0.3356, 0.6267, 0.7566], ["O", 0.8113, 0.1812, 0.6795], ["O", 0.0083, 0.4915, 0.6769], ["O", 0.4648, 0.0841, 0.7348], ["O", 0.8509, 0.1557, 0.9605], ["Al", 0.8246, 0.9816, 0.9449], ["Hf", 0.0703, 0.1053, 0.7649], ["O", 0.8643, 0.6848, 0.6769], ["Hf", 0.7914, 0.5362, 0.9257], ["O", 0.6785, 0.5339, 0.7899], ["O", 0.9619, 0.6911, 0.8115], ["Hf", 0.4125, 0.9566, 0.8703], ["O", 0.0764, 0.2451, 0.7986], ["O", 0.8309, 0.6588, 0.9628], ["Al", 0.3338, 0.8335, 0.6986], ["Hf", 0.5824, 0.335, 0.8165], ["O", 0.4806, 0.504, 0.6786], ["Hf", 0.5657, 0.1871, 0.9287], ["Hf", 0.9899, 0.3374, 0.9303], ["O", 0.8075, 0.3387, 0.9148], ["O", 0.3296, 0.8214, 0.9036], ["O", 0.2752, 0.7507, 0.7877], ["Al", 0.4538, 0.8404, 0.8067], ["O", 0.1729, 0.5065, 0.9142], ["O", 0.0002, 0.007, 0.9599], ["O", 0.3662, 0.0939, 0.9037], ["O", 0.1096, 0.0034, 0.7287], ["O", 0.6973, 0.7429, 0.8412], ["Hf", 0.8576, 0.8511, 0.878], ["O", 0.4861, 0.6984, 0.7952], ["O", 0.2646, 0.2711, 0.7295], ["O", 0.5198, 0.0308, 0.9606], ["O", 0.157, 0.3412, 0.9616], ["O", 0.4175, 0.1618, 0.845], ["Hf", 0.0913, 0.3239, 0.8428], ["O", 0.3464, 0.1631, 0.9622], ["O", 0.3414, 0.6822, 0.6762], ["O", 0.584, 0.3763, 0.7286], ["O", 0.5758, 0.369, 0.9083], ["O", 0.6447, 0.8114, 0.6782], ["O", 0.0007, 0.4696, 0.8528], ["Hf", 0.6307, 0.1923, 0.7058], ["Hf", 0.4104, 0.3157, 0.8787], ["O", 0.4385, 0.7879, 0.7265], ["O", 0.203, 0.2203, 0.8542], ["Al", 0.4937, 0.681, 0.6983], ["O", 0.3299, 0.1796, 0.6764], ["O", 0.6485, 0.3263, 0.6743], ["Hf", 0.023, 0.8068, 0.7077], ["O", 0.478, 0.4343, 0.8363], ["Hf", 0.7607, 0.4759, 0.7534], ["Hf", 0.4724, 0.6195, 0.8438], ["O", 0.9948, 0.634, 0.9104], ["O", 0.6791, 0.8421, 0.9628], ["O", 0.1728, 0.8506, 0.9602], ["O", 0.4886, 0.9948, 0.6778], ["O", 0.4285, 0.5254, 0.8882], ["O", 0.9629, 0.9231, 0.8345], ["O", 0.9571, 0.1925, 0.7438], ["Hf", 0.3203, 0.9636, 0.7655], ["O", 0.2541, 0.5259, 0.8336], ["O", 0.3259, 0.6523, 0.9609], ["O", 0.674, 0.3457, 0.9625], ["O", 0.9012, 0.675, 0.7417], ["O", 0.8927, 0.9239, 0.7749], ["O", 0.8172, 0.9698, 0.9053], ["Hf", 0.8222, 0.7562, 0.8032], ["O", 0.0785, 0.9574, 0.89], ["O", 0.1302, 0.2883, 0.6778], ["O", 0.8575, 0.2096, 0.8282], ["Al", 0.1746, 0.1467, 0.6977], ["O", 0.0271, 0.993, 0.6765], ["O", 0.7159, 0.3091, 0.7863], ["Hf", 0.8934, 0.2755, 0.7821], ["Hf", 0.0999, 0.6312, 0.8228], ["O", 0.7649, 0.6679, 0.8986], ["O", 0.4653, 0.5683, 0.7326], ["Hf", 0.1891, 0.0622, 0.9291], ["O", 0.4872, 0.4995, 0.9624], ["O", 0.6132, 0.1113, 0.8867], ["O", 0.0207, 0.477, 0.7889], ["O", 0.2154, 0.0512, 0.7911], ["O", 0.1621, 0.4931, 0.7335], ["O", 0.8203, 0.33, 0.7318], ["Al", 0.4396, 0.4017, 0.716], ["Hf", 0.1749, 0.0239, 0.8394], ["O", 0.1824, 0.8286, 0.6748], ["Hf", 0.3397, 0.4843, 0.9323], ["Hf", 0.8061, 0.2816, 0.8675], ["O", 0.0031, 0.498, 0.9619]]}, "definitions": "The barrier for holes is the channel's valence edge less the insulator's, and that for electrons is the insulator's conduction edge less the channel's. By our own rule, the glass's valence edge passes over one filled level for every 20 anions, which in oxides usually puts it 0.2 to 0.7 eV under the highest, and with nitrogen can put it further. Its conduction edge passes over up to as many empty levels that are spread over fewer than ten atoms.", "run_times": ["r²SCAN and HSE06 on the channel's crystal (8 atoms): 8 s on 16 vCPUs (Intel Xeon).", "melt, quench and vibrations of the glass with PET-MAD, 6 runs (116 atoms): 1,861 to 2,797 s each on 4 vCPUs (AMD EPYC).", "r²SCAN relaxation of the glass in the DFT code, 6 runs (116 atoms): 190 to 754 s each on 16 vCPUs (AMD EPYC, Intel Xeon).", "levels of the glass in the DFT code, once with HSE06 and twice with dielectric-dependent PBE0, 6 runs (116 atoms): 586 to 992 s each on 16 vCPUs (AMD EPYC, Intel Xeon).", "melt and quench of the insulator on the channel with PET-MAD, 10 runs (267 atoms): 998 to 1,967 s each on 16 vCPUs (AMD EPYC).", "r²SCAN relaxation of the stack in the DFT code, 10 runs (363 atoms): 202 to 383 s each on 16 vCPUs (AMD EPYC, Intel Xeon)."]}